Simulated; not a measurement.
{"material": "amorphous SiO₂/largely crystalline HfO₂ with an oxide layer of 75% Al and 25% Zr", "family": "dipole layers between amorphous silica and largely crystalline hafnia", "design": {"dopant": "Al", "codopant": "Zr", "share": 25}, "added_cations_1e14_per_cm2": {"Al": 5.44, "Zr": 1.81}, "method": "Learned potentials made this structure. NEP89 quenched the two films, and PET-MAD relaxed them, and then, with every mass set to 25 u, melted the middle of the stack at 5000 K, held it at 3200 K for 4.5 ps, cooled it to 1400 K in 9 ps and then to 100 K, and relaxed it. r²SCAN at 500 eV (PAW, Γ point, dipole correction) then relaxed it for up to 12 steps, towards 0.12 eV/Å. Atoms tagged 0 stayed where the potentials put them, and those tagged 2 moved as one body. The undoped stacks' and crystalline oxides' values were calculated beforehand in the DFT code, with the same PAW files. A threshold shift is the vacuum step of a blank, which is the same stack with a layer of HfO₂, less this stack's.", "check_against_measurements": "This method missed its check: for six elements, differences between mean shifts were 0.32 V off, where 0.25 was allowed and predicting no change gives 0.44. That supports a large change's direction, and not its size. The other quantities are unchecked. Measured with Al alone, in other stacks: +40 mV for each 10¹⁴/cm² (Suarez-Segovia et al., IEEE Electron Device Letters), and +0.12 V for 0.56 nm of its oxide (Zheng et al., IEEE Transactions on Electron Devices, 2022). No measured shift was compared for Zr.", "limits": "There is no silicon channel, gate metal or fixed charge, and the layer was put at the interface by hand. The potentials have no explicit long-range electrostatics. PET-MAD's energies favour large dipoles more than r²SCAN's do, so it probably exaggerates differences between layers. The slab's free faces can set its gap. The melt's height is fixed by an assumed volume for each oxide, which the added thickness mostly repeats.", "note": "This is one small glass. Its step scatters from glass to glass by 0.6 to 1.2 V, depending on the layer, so only the mean of many is a prediction. A state's shares are as the DFT code divides it among the atoms, and another division would give other shares.", "zero_of_the_shifts": "The blank only adds HfO₂ to HfO₂, which should shift nothing, yet its vacuum step lies 0.26 ± 0.05 V from that of the stack with no layer, for an unknown cause. So the zero of these shifts is unsure by about that much, and those from the blank were mostly more negative than the measured ones.", "threshold_shift_of_all_cells_V": {"mean": 0.137, "standard_error": 0.077, "cells": 126, "mean_from_the_stack_with_no_layer": 0.397}, "r2SCAN": {"vacuum_step_hafnia_less_silica_eV": -2.34, "slab_gap_eV": 4.192, "highest_filled_state_shares": {"O": 0.95, "Si": 0.01, "Hf": 0.01, "Al": 0.01, "Zr": 0.02}, "lowest_empty_state_shares": {"O": 0.4, "Si": 0.0, "Hf": 0.6, "Al": 0.0, "Zr": 0.0}, "threshold_shift_V": 0.696, "largest_force_left_eV_per_angstrom": 0.244, "dopants": {"Al": {"effective_coordination_number": 3.7, "oxygen_bond_angstrom": 1.761, "share_of_its_oxygens_on_Si": 0.4, "share_of_its_oxygens_on_Hf": 0.65}, "Zr": {"effective_coordination_number": 3.89, "oxygen_bond_angstrom": 1.989, "share_of_its_oxygens_on_Si": 0.57, "share_of_its_oxygens_on_Hf": 0.14}}, "Si_O_Si_bridges": 42, "oxygens_on_one_Si": 12, "O_O_bonds": 0}, "structure_from_the_learned_potentials": {"cell_angstrom": [10.5, 10.5, 29.0], "elements": "O O O O O O Si Si Si O O O Si O Si Si Si Si O O O O O Si O O O Si O O Si O O O Si O O O Si O O Si O O O O O Si Si O Si O O O O O Si O O Si O Si O Si Si Si O O Si O O O O Hf Hf O Hf Hf O O Hf O O O Hf O O O O O O O Hf O Hf O O O O O Hf Hf O O O Hf Hf Hf O Hf O Hf O O O Hf O Hf O O O O O Hf O O O O O Hf O O Hf O Hf O O O Hf O O Hf Hf O Al O O O O O O Zr O Al Al Al O O O Al O Zr Al O O", "tags": "110011000000110100011000011101011011011011000001000010111000010101010111122221121222212121222121212221222112111121121212212111122212111111112212111111111111111111111", "positions_angstrom": [[3.706, 4.244, 13.504], [3.545, 5.169, 10.859], [2.245, 6.961, 6.119], [9.739, 0.756, 5.332], [0.898, 1.457, 11.245], [4.794, 10.43, 15.644], [4.377, 3.445, 6.9], [8.325, 4.834, 6.681], [2.793, 5.748, 7.047], [3.972, 4.904, 6.268], [1.731, 2.239, 8.971], [9.006, 8.667, 5.66], [3.686, 10.433, 11.855], [4.467, 9.221, 12.689], [6.05, 4.673, 8.909], [7.245, 1.73, 13.389], [5.438, 9.182, 6.737], [8.047, 7.608, 6.457], [8.058, 1.578, 7.103], [0.76, 4.106, 10.805], [3.888, 7.767, 10.619], [2.16, 9.079, 7.87], [0.265, 2.458, 6.909], [9.608, 6.411, 8.692], [4.755, 3.789, 8.461], [6.993, 3.78, 9.925], [2.82, 6.805, 12.839], [0.74, 10.348, 11.325], [3.973, 8.956, 6.061], [7.702, 1.914, 11.794], [6.451, 1.424, 6.981], [6.959, 9.922, 10.4], [8.845, 6.999, 16.087], [10.213, 9.863, 7.54], [10.102, 5.1, 11.444], [9.453, 2.542, 9.84], [1.187, 9.284, 5.462], [5.615, 6.072, 9.534], [3.758, 5.486, 12.454], [9.506, 5.06, 7.793], [9.569, 6.116, 10.268], [4.702, 8.874, 16.092], [5.422, 9.258, 8.38], [1.712, 4.614, 7.519], [3.032, 2.526, 6.787], [6.487, 8.022, 6.33], [5.645, 2.652, 6.269], [4.039, 6.377, 9.811], [9.346, 2.083, 6.243], [3.34, 6.514, 8.36], [2.411, 8.58, 6.334], [6.914, 4.845, 7.528], [5.934, 2.593, 13.69], [8.411, 7.38, 8.066], [0.473, 9.589, 9.927], [8.34, 2.095, 14.505], [0.588, 2.603, 10.17], [0.404, 7.352, 8.463], [8.251, 6.157, 5.744], [1.647, 2.975, 7.541], [6.047, 0.08, 6.177], [4.083, 7.731, 12.256], [5.942, 1.275, 8.514], [8.195, 3.09, 10.778], [10.173, 9.781, 5.918], [5.723, 10.423, 9.473], [8.738, 3.546, 5.759], [4.429, 0.183, 10.438], [0.667, 8.96, 8.483], [0.085, 9.65, 18.152], [2.182, 9.806, 11.809], [3.591, 1.288, 12.666], [3.39, 8.081, 15.655], [2.038, 4.503, 22.135], [9.035, 4.497, 22.141], [0.286, 0.362, 21.844], [0.291, 7.087, 23.237], [7.389, 8.072, 19.559], [5.547, 9.527, 19.996], [7.289, 5.612, 21.856], [8.981, 0.343, 18.422], [7.289, 0.363, 21.85], [5.54, 5.943, 23.668], [0.27, 3.084, 21.652], [3.787, 1.834, 23.236], [1.228, 7.5, 17.573], [2.036, 0.694, 23.654], [3.703, 3.977, 17.862], [5.535, 3.131, 23.621], [2.183, 9.513, 19.832], [2.046, 8.387, 23.6], [3.805, 8.336, 21.648], [0.282, 1.835, 23.236], [8.366, 7.938, 13.132], [3.796, 7.089, 23.236], [9.069, 4.272, 16.129], [9.042, 8.384, 23.614], [2.031, 6.945, 19.883], [2.042, 5.947, 23.66], [2.03, 3.133, 23.602], [5.542, 9.748, 22.132], [0.39, 8.093, 19.459], [9.038, 0.689, 23.661], [3.791, 0.363, 21.842], [5.546, 8.385, 23.611], [7.333, 2.901, 19.543], [3.711, 4.442, 15.753], [5.541, 4.498, 22.144], [0.202, 4.711, 18.243], [3.752, 2.82, 19.525], [2.104, 4.251, 19.936], [5.539, 5.45, 18.269], [5.533, 0.688, 23.659], [7.613, 9.312, 17.821], [3.857, 6.574, 18.125], [7.285, 1.835, 23.243], [5.662, 1.652, 19.355], [9.037, 9.748, 22.134], [0.146, 1.693, 18.006], [9.044, 5.941, 23.665], [3.795, 3.084, 21.655], [7.09, 6.786, 17.886], [3.793, 5.611, 21.851], [1.68, 0.393, 18.391], [2.074, 10.314, 16.44], [5.453, 4.153, 19.954], [7.271, 4.277, 18.085], [9.029, 3.132, 23.619], [7.283, 3.082, 21.658], [2.039, 9.753, 22.128], [8.922, 9.484, 20.052], [0.288, 5.609, 21.85], [3.889, 7.966, 19.569], [1.98, 1.805, 19.803], [0.213, 3.106, 19.552], [8.978, 4.205, 20.028], [8.936, 1.68, 19.894], [9.196, 7.013, 19.25], [2.048, 5.62, 18.2], [5.636, 6.939, 19.87], [0.285, 8.334, 21.651], [7.294, 7.089, 23.243], [8.881, 5.482, 17.65], [7.295, 8.333, 21.653], [7.46, 7.968, 16.6], [3.679, 1.128, 17.981], [8.807, 4.193, 11.792], [9.931, 10.053, 12.197], [4.57, 9.112, 17.805], [7.058, 0.118, 13.427], [6.066, 8.167, 15.671], [8.014, 9.595, 12.092], [5.122, 6.455, 12.541], [5.121, 0.123, 18.655], [1.744, 8.468, 16.09], [3.48, 0.878, 16.154], [5.381, 5.21, 16.257], [7.879, 1.775, 17.443], [2.099, 5.335, 16.187], [8.346, 2.748, 16.061], [3.545, 2.409, 15.302], [9.763, 7.094, 14.178], [4.241, 2.49, 13.624], [0.595, 8.291, 14.812], [0.024, 5.863, 12.78]]}, "structure_after_r2SCAN": {"cell_angstrom": [10.5, 10.5, 29.0], "elements": "O O O O O O Si Si Si O O O Si O Si Si Si Si O O O O O Si O O O Si O O Si O O O Si O O O Si O O Si O O O O O Si Si O Si O O O O O Si O O Si O Si O Si Si Si O O Si O O O O Hf Hf O Hf Hf O O Hf O O O Hf O O O O O O O Hf O Hf O O O O O Hf Hf O O O Hf Hf Hf O Hf O Hf O O O Hf O Hf O O O O O Hf O O O O O Hf O O Hf O Hf O O O Hf O O Hf Hf O Al O O O O O O Zr O Al Al Al O O O Al O Zr Al O O", "tags": "110011000000110100011000011101011011011011000001000010111000010101010111122221121222212121222121212221222112111121121212212111122212111111112212111111111111111111111", "positions_angstrom": [[3.816, 4.449, 13.331], [3.611, 5.312, 10.783], [2.245, 6.961, 6.119], [9.739, 0.756, 5.332], [0.828, 1.495, 11.245], [4.444, 10.938, 15.307], [4.377, 3.445, 6.9], [8.325, 4.834, 6.681], [2.793, 5.748, 7.047], [3.972, 4.904, 6.268], [1.731, 2.239, 8.971], [9.006, 8.667, 5.66], [3.671, 10.618, 11.809], [4.529, 9.424, 12.607], [6.05, 4.673, 8.909], [7.342, 1.898, 13.39], [5.438, 9.182, 6.737], [8.047, 7.608, 6.457], [8.058, 1.578, 7.103], [0.758, 4.128, 10.789], [3.977, 7.918, 10.524], [2.16, 9.079, 7.87], [0.265, 2.458, 6.909], [9.608, 6.411, 8.692], [4.755, 3.789, 8.461], [6.968, 3.788, 9.934], [2.952, 6.979, 12.779], [0.718, 10.381, 11.325], [3.973, 8.956, 6.061], [7.669, 1.935, 11.759], [6.451, 1.424, 6.981], [6.836, 9.972, 10.483], [8.564, 7.736, 15.99], [10.213, 9.863, 7.54], [10.095, 5.115, 11.432], [9.444, 2.574, 9.79], [1.187, 9.284, 5.462], [5.675, 6.121, 9.472], [3.897, 5.691, 12.328], [9.506, 5.06, 7.793], [9.554, 6.122, 10.262], [4.352, 9.371, 15.727], [5.422, 9.258, 8.38], [1.712, 4.614, 7.519], [3.032, 2.526, 6.787], [6.487, 8.022, 6.33], [5.645, 2.652, 6.269], [4.122, 6.503, 9.745], [9.346, 2.083, 6.243], [3.34, 6.514, 8.36], [2.411, 8.58, 6.334], [6.914, 4.845, 7.528], [6.0, 2.717, 13.752], [8.411, 7.38, 8.066], [0.549, 9.596, 9.932], [8.493, 2.522, 14.331], [0.578, 2.63, 10.148], [0.404, 7.352, 8.463], [8.251, 6.157, 5.744], [1.647, 2.975, 7.541], [6.047, 0.08, 6.177], [4.186, 7.928, 12.158], [5.942, 1.275, 8.514], [8.195, 3.102, 10.739], [10.173, 9.781, 5.918], [5.66, 10.448, 9.463], [8.738, 3.546, 5.759], [4.32, 0.274, 10.337], [0.667, 8.96, 8.483], [-0.342, 10.271, 17.815], [2.179, 9.958, 11.891], [3.676, 1.518, 12.554], [3.031, 8.601, 15.308], [1.631, 5.147, 21.75], [8.628, 5.141, 21.757], [-0.121, 1.005, 21.459], [-0.116, 7.73, 22.852], [6.934, 8.762, 19.194], [5.146, 10.173, 19.62], [6.882, 6.256, 21.472], [8.584, 1.008, 18.03], [6.882, 1.007, 21.466], [5.133, 6.587, 23.283], [-0.137, 3.727, 21.268], [3.38, 2.477, 22.852], [0.842, 8.083, 17.251], [1.629, 1.337, 23.269], [3.247, 4.515, 17.515], [5.128, 3.775, 23.236], [1.753, 10.117, 19.472], [1.639, 9.03, 23.215], [3.398, 8.979, 21.263], [-0.125, 2.479, 22.851], [8.184, 7.923, 13.043], [3.389, 7.732, 22.851], [8.698, 5.166, 15.6], [8.634, 9.028, 23.229], [1.618, 7.54, 19.543], [1.635, 6.59, 23.275], [1.622, 3.777, 23.218], [5.134, 10.392, 21.747], [0.006, 8.702, 19.102], [8.63, 1.332, 23.276], [3.383, 1.007, 21.457], [5.139, 9.029, 23.226], [6.956, 3.563, 19.127], [3.297, 4.9, 15.419], [5.134, 5.141, 21.759], [-0.216, 5.287, 17.843], [3.38, 3.379, 19.148], [1.693, 4.858, 19.566], [5.146, 6.092, 17.891], [5.125, 1.332, 23.274], [7.129, 10.047, 17.441], [3.437, 7.146, 17.792], [6.878, 2.478, 22.859], [5.33, 2.26, 18.871], [8.63, 10.391, 21.75], [-0.218, 2.315, 17.616], [8.637, 6.585, 23.28], [3.388, 3.728, 21.27], [6.65, 7.482, 17.545], [3.386, 6.254, 21.467], [1.272, 0.978, 18.019], [1.662, 10.785, 16.088], [5.067, 4.759, 19.554], [6.906, 4.972, 17.687], [8.621, 3.775, 23.234], [6.876, 3.725, 21.274], [1.632, 10.396, 21.743], [8.459, 10.17, 19.669], [-0.12, 6.253, 21.466], [3.469, 8.566, 19.204], [1.59, 2.408, 19.422], [-0.172, 3.711, 19.174], [8.581, 4.867, 19.635], [8.56, 2.332, 19.519], [8.77, 7.672, 18.938], [1.647, 6.185, 17.835], [5.213, 7.576, 19.533], [-0.122, 8.978, 21.266], [6.886, 7.732, 22.858], [8.487, 6.198, 17.391], [6.888, 8.976, 21.268], [7.105, 8.654, 16.243], [3.294, 1.618, 17.643], [8.807, 4.19, 11.765], [9.87, 10.057, 12.128], [4.234, 9.635, 17.437], [7.268, 0.292, 13.622], [5.708, 8.665, 15.295], [7.943, 9.668, 12.149], [5.251, 6.665, 12.406], [4.809, 0.692, 18.207], [1.372, 8.921, 15.714], [3.084, 1.307, 15.834], [4.918, 5.766, 15.92], [7.619, 2.593, 17.081], [1.696, 5.858, 15.828], [8.2, 3.506, 15.686], [3.279, 2.837, 15.077], [9.527, 7.037, 14.155], [4.3, 2.708, 13.569], [0.278, 8.438, 14.487], [-0.024, 5.889, 12.77]]}, "run_times": ["melt and quench of 2 cells with the learned potential PET-MAD, 64 runs (165 atoms): 2,112 to 6,407 s each on 4 vCPUs (AMD EPYC, Intel Xeon).", "r²SCAN relaxation, 128 runs (165 atoms): 99 to 1,020 s each on 16 vCPUs (AMD EPYC, Intel Xeon).", "HSE06 single point, 3 runs (165 atoms): 383 to 416 s each on 16 vCPUs (AMD EPYC)."]}